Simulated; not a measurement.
{"title": "HF breaking the Si–O back bond of (*NH)₂(*O)SiF, on α-cristobalite SiO₂(101) with 4.9 single silanols per nm²", "sort": "cleavage of a back bond", "process": "chemical etching, by neutral molecules or atoms in a vacuum, with no ions, light or solvent", "equation": "(*NH)₂(*O)SiF + HF(g) → (*NH)₂SiF₂ + *OH", "notation": "A star marks an atom that is bound to the rest of the solid, a dot a dangling bond, and (g) one molecule or atom in the gas.", "surface": "α-cristobalite SiO₂(101) with 4.9 single silanols per nm². NH took the place of two of the O atoms that bind the reacting atom to the solid. On the reacting Si atom, F took the place of OH.", "molecules": ["HF, hydrogen fluoride"], "series": [{"series": "A molecule breaks one of a surface atom's bonds (the proton's relay: none; the surface: α-cristobalite SiO₂(101) with 4.9 single silanols per nm²; the site: 1; the bond: to *O (a back bond); the atom's end groups: F; the atom's bonds to the solid: 3; the atom's replaced neighbours: 2 NH)", "what_changes": "the etchant", "here": "HF"}, {"series": "A molecule breaks one of a surface atom's bonds (the etchant: HF; the surface: α-cristobalite SiO₂(101) with 4.9 single silanols per nm²; the site: 1; the bond: to *O (a back bond); the atom's end groups: F; the atom's bonds to the solid: 3; the atom's replaced neighbours: 2 NH)", "what_changes": "the proton's relay", "here": "none"}, {"series": "A molecule breaks one of a surface atom's bonds (the etchant: HF; the proton's relay: none; the surface: α-cristobalite SiO₂(101) with 4.9 single silanols per nm²; the site: 1; the atom's end groups: F; the atom's bonds to the solid: 3; the atom's replaced neighbours: 2 NH; the kind of bond: one to the solid)", "what_changes": "the bond", "here": "to *O (a back bond)"}, {"series": "A molecule breaks one of a surface atom's bonds (the etchant: HF; the proton's relay: none; the surface: α-cristobalite SiO₂(101) with 4.9 single silanols per nm²; the site: 1; the atom's end groups: F; the atom's bonds to the solid: 3; the kind of bond: one to the solid)", "what_changes": "the atom's replaced neighbours, and where an atom has unlike bonds the one that breaks", "here": "2 NH, bond to *O (a back bond)"}], "method": {"slab": "The slab was cut from the bulk crystal, with two sheets of tetrahedra. Its lowest layers are held at the bulk's places, and their cut bonds are capped with H. Its top was annealed with the learned potential PET-MAD-S 1.6, and r²SCAN+rVV10 then chose among several forms. For this record DFT relaxed all but the 40 held atoms of the slab's 113 (Si₃₂N₂H₁₇O₆₁F), in a periodic cell of 12.86 by 12.86 Å at 99° (1.63 nm²) that is 22.5 Å high. The cell's sides and the held atoms' places were set beforehand, with our DFT code, another plane-wave PAW code.", "dft": "Plane-wave PAW DFT in VASP 6.6.1, with a cutoff of 500 eV, the Γ point alone, Gaussian smearing of 0.01 eV and a dipole correction. Each gas is one molecule in a box, at the same cutoff. The PAW datasets are VASP's F_GW_new, H_GW, N_GW_new, O_GW_new and Si, whose projectors are applied in real space on slabs. Structures were converged on r²SCAN+rVV10's own forces, to 0.03 eV/Å unless a doubt says otherwise, by our optimiser, in which a learned potential only chooses the next point. Each energy is then a single point from a fresh start, with its total moment held at a whole number. Where a closed shell on a slab had orbitals that polarise easily, or a narrow gap, a start with opposed moments was tried too, and a triplet if that won, if the gap was narrow or, in r²SCAN+rVV10, if one atom had filled and empty levels close together. A molecule with a small gap was tried at other total moments. Other methods began from r²SCAN+rVV10's moments, and on a slab kept an open shell's total. The lowest state is given, and that search can miss a lower one. The values in HSE06-D3(BJ), rev-vdW-DF2 and RPBE are such single points on r²SCAN+rVV10's structures, and not those methods' own minima or saddles. RPBE has no dispersion term, so can put a state that dispersion binds, as it does a large adsorbed molecule, far too high. Short launches in RPBE start each run, seed its spins, and print the charges of r²SCAN+rVV10's orbitals, which they then hold still. Their energies and forces, of which VASP can warn, aren't used. HSE06's exact exchange is on VASP's coarser grid (PRECFOCK = Fast), which by an estimate puts about 1% of such cases off by 0.02 to 0.05 eV, or over 10% of a small value.", "search": "Paths were searched with the potential PET-MAD (PET-MAD-S 1.6, learned from r²SCAN without spin), with D3(BJ) added. From 1 choice of reacting atoms it relaxed 151 poses with the bonds half made, tried to climb from 1 of them to saddles, and drove the bonds from 16 other starts, and found 15 paths, repeats included. 2 of the lowest paths were then tried in DFT. The record gives one that runs downhill from the gas if there is one, and otherwise the lowest, preferring those without side reactions. Each saddle has a negative curvature in DFT, and was followed down on both sides. A lower path, or another reaction altogether, may exist. Any barrier between the gas and the path's start wasn't searched for in DFT. Beside those counts, a second search from 21 new starts, with another learned potential, offered DFT one further path. The path that is given came from it. The lowest product was also sought by a second search, from new starts.", "clusters": "A value “on a cluster” is the slab's in HSE06-D3(BJ), plus the named method's less HSE06-D3(BJ)'s on H8F2N2OSi2, which is cut from each structure around the reacting atoms, with H on its 5 cut bonds. A gas is its own cluster. Those runs are PySCF's, all-electron and scalar-relativistic (X2C), with density fitting and no counterpoise correction. The functionals are in x2c-TZVPPall with added diffuse functions, and the VV10 and rVV10 terms are evaluated on densities that were converged without them. CCSD(T) is on restricted Hartree–Fock orbitals in x2c-TZVPPall, with a frozen core, and without the empty natural orbitals that MP2 and HSE06 hardly fill. MP2 adds those orbitals and the step to x2c-QZVPPall with diffuse functions, without extrapolating. Whatever the cluster leaves out, such as most of a molecule's binding by dispersion, stays the hybrid's. As a test of the cut, the change from r²SCAN+rVV10 to HSE06-D3(BJ) in the barrier differs by 0.02 eV between cluster and slab, or 1% of that value. In six steps of deposition, ωB97M-V's values on a cluster lay a mean 0.07 eV (6%) from its values on the whole slab in our DFT code, mostly binding more, and 0.19 eV (25%) for one adsorption.", "zero_point_terms": "They are harmonic, from the vibrations of 10 atoms at and around the reacting bonds, with all the others held. DFT's are from central differences of 0.03 Å, which soften the turning of an X–H, so that a free H₂'s or HF's reads up to about 200i cm⁻¹. "}, "known_errors": ["Where 17 saddles from the same search were set against experiments, mostly for small molecules on silicon and metals, r²SCAN+rVV10's energy from the gas was off by 0.38 eV on average (70% of their mean size), and too low in 16. Against seven measured activation energies of eliminations from silanes, halodisilanes and germanes in the gas, r²SCAN+rVV10 with zero-point terms was off by 0.18 eV on average (8%), and missed our mark on the changes between like reactions (0.28 eV off, or about 100% of their mean size). On those molecules ωB97M-V (7%) and CCSD(T) (5%) met our marks. The highest step of one atom's removal didn't predict the measured activation energies of eight whole etches of Si and SiO₂, and missed our mark. Three of those, all by halogens or their atoms, had a stage for which no path to a stable product was found, and the other five were off by 0.8 eV on average (about 80%). These checks, and any counts of repeated searches, are from calculations in our DFT code, another code. The quickest 26 of 28 steps that were searched afresh in both codes had the same sort of outcome, though in one a search found only a part of the path. Their r²SCAN+rVV10 barriers and other energies differed by a mean 0.018 eV (under 2%), and by at most 0.05 eV but for two reaction energies (0.13 and 0.28 eV), whose searches probably found different products. The other 2 weren't compared.", "In a random 44 steps with a whole barrier, a harder search from another seed moved that by a mean 0.04 eV (3%), and lowered no highest saddle by over 0.05 eV, but in two it found only a barrier 0.3 or 0.5 eV (5 or 48%) higher. Of eight with a partial or stray path, it lowered one by 1.05 eV (75% of those barriers' mean). Of 11 with no barrier, it gave a saddle in one. ", "Energies are electronic ones, extrapolated to no smearing, with no zero-point, thermal or entropy terms and no spin–orbit coupling. They hold for this slab and coverage, and the slab's size wasn't varied for this case."], "reacting_bonds": {"mechanism_searched": "The reacting Si atom gains F, and the O atom from which it parts gains H.", "site_and_mechanism": "directly", "bonds_to_form": ["Si81–F114", "O57–H115"], "bonds_to_break": ["F114–H115", "Si81–O57"]}, "outcome": "One saddle was found on the path.", "values": [{"quantity": "barrier", "definition": "The energy of the saddle less that of the path's start.", "eV": {"r²SCAN+rVV10": 1.68, "CCSD(T) on a cluster": 1.94, "HSE06-D3(BJ)": 1.82, "rev-vdW-DF2": 1.69, "RPBE": 1.96, "ωB97M-V on a cluster": 1.83}, "agreement": "The slab's 3 methods with dispersion span 0.14 eV, or 8% of r²SCAN+rVV10's value.", "zero_point_term_to_add_eV": {"r²SCAN+rVV10": -0.05}}, {"quantity": "saddle's energy from the gas", "definition": "The energy of the saddle less that of the reactants apart. It's negative where the saddle lies below the gas's level.", "eV": {"r²SCAN+rVV10": 0.99, "CCSD(T) on a cluster": 1.33, "HSE06-D3(BJ)": 1.19, "rev-vdW-DF2": 1.06, "RPBE": 1.59, "ωB97M-V on a cluster": 1.2}, "agreement": "The slab's 3 methods with dispersion agree on the sign, and span 0.20 eV, or 20% of r²SCAN+rVV10's value. RPBE, without dispersion, has the same sign as r²SCAN+rVV10.", "zero_point_term_to_add_eV": {"r²SCAN+rVV10": 0.03}}, {"quantity": "reverse barrier", "definition": "The energy of the saddle less that of the path's end.", "eV": {"r²SCAN+rVV10": 1.17, "CCSD(T) on a cluster": 1.35, "HSE06-D3(BJ)": 1.23, "rev-vdW-DF2": 1.16, "RPBE": 1.44, "ωB97M-V on a cluster": 1.28}, "agreement": "The slab's 3 methods with dispersion span 0.07 eV, or 6% of r²SCAN+rVV10's value.", "zero_point_term_to_add_eV": {"r²SCAN+rVV10": -0.05}}, {"quantity": "adsorption energy", "definition": "The energy of the path's start less that of the reactants apart. It's negative where the gas binds, before it reacts. Only places near the reacting sites were searched.", "eV": {"r²SCAN+rVV10": -0.69, "CCSD(T) on a cluster": -0.61, "HSE06-D3(BJ)": -0.63, "rev-vdW-DF2": -0.63, "RPBE": -0.37, "ωB97M-V on a cluster": -0.63}, "agreement": "The slab's 3 methods with dispersion agree on the sign, and span 0.06 eV, or 9% of r²SCAN+rVV10's value. RPBE, without dispersion, has the same sign as r²SCAN+rVV10.", "zero_point_term_to_add_eV": {"r²SCAN+rVV10": 0.08}}, {"quantity": "reaction energy", "definition": "The energy of the path's end less that of the reactants apart. It's negative where the step releases energy. The product is the minimum in which this path ends, and may not be the lowest.", "eV": {"r²SCAN+rVV10": -0.17, "CCSD(T) on a cluster": -0.03, "HSE06-D3(BJ)": -0.03, "rev-vdW-DF2": -0.11, "RPBE": 0.15, "ωB97M-V on a cluster": -0.08}, "agreement": "The slab's 3 methods with dispersion agree on the sign, and span 0.14 eV, or 82% of r²SCAN+rVV10's value. RPBE, without dispersion, has the opposite sign to r²SCAN+rVV10.", "zero_point_term_to_add_eV": {"r²SCAN+rVV10": 0.08}}, {"quantity": "reaction energy to the lowest product found", "definition": "The same equation's energy, to the lowest product of a separate search over sites and conformers, which a learned potential proposed and DFT relaxed. No path to that product was calculated. This case's series take this value. Its route or site: directly. In it O57 is bonded to H115 and Si53; Si81 is bonded to F113, F114, N78 and N85; F114 is bonded to Si81; H115 is bonded to O57.", "eV": {"r²SCAN+rVV10": -0.24, "HSE06-D3(BJ)": -0.11, "rev-vdW-DF2": -0.17, "RPBE": 0.1}, "agreement": "The slab's 3 methods with dispersion agree on the sign, and span 0.13 eV, or 54% of r²SCAN+rVV10's value. RPBE, without dispersion, has the opposite sign to r²SCAN+rVV10."}], "rate_constants": {"about": "log₁₀ of rates in s⁻¹ over one saddle at one site, by harmonic transition-state theory. Each takes its method's energies, and r²SCAN+rVV10's quantum vibrations of the atoms that the zero-point terms cover, with those under 50 cm⁻¹ raised to that. The spread is that of the methods with dispersion. It isn't the whole error, since tunnelling, other paths, anharmonic motion and the other atoms' entropy are left out. None is given where a barrier is too low for the theory, or from a molecule that the method binds by under 3kT. They haven't been checked against measurements, and aren't rates of growth or etching.", "tables": [{"of": "From the gas over the saddle. It's for a free site and an ideal gas at 1 Torr, and holds while adsorbed molecules mostly desorb again. None is given where they would mostly fill the site.", "rates": [{"celsius": 25, "log10_per_second": {"r²SCAN+rVV10": null, "CCSD(T) on a cluster": -20.1, "HSE06-D3(BJ)": -17.9, "rev-vdW-DF2": null, "RPBE": -24.6, "ωB97M-V on a cluster": -18.0}}, {"celsius": 250, "log10_per_second": {"r²SCAN+rVV10": -7.4, "CCSD(T) on a cluster": -10.5, "HSE06-D3(BJ)": -9.3, "rev-vdW-DF2": -8.0, "RPBE": -13.1, "ωB97M-V on a cluster": -9.4}, "spread_in_decades": 3.1}, {"celsius": 600, "log10_per_second": {"r²SCAN+rVV10": -3.5, "CCSD(T) on a cluster": -5.4, "HSE06-D3(BJ)": -4.7, "rev-vdW-DF2": -3.9, "RPBE": -7.0, "ωB97M-V on a cluster": -4.7}, "spread_in_decades": 1.9}]}, {"of": "From the path's start over the saddle. The molecule can desorb instead, so this doesn't rank gases by how readily they react.", "rates": [{"celsius": 25, "log10_per_second": {"r²SCAN+rVV10": -15.5, "CCSD(T) on a cluster": -19.8, "HSE06-D3(BJ)": -17.8, "rev-vdW-DF2": -15.6, "RPBE": -20.2, "ωB97M-V on a cluster": -18.0}, "spread_in_decades": 4.3}, {"celsius": 250, "log10_per_second": {"r²SCAN+rVV10": -3.7, "CCSD(T) on a cluster": -6.2, "HSE06-D3(BJ)": -5.1, "rev-vdW-DF2": -3.8, "RPBE": -6.4, "ωB97M-V on a cluster": -5.2}, "spread_in_decades": 2.5}, {"celsius": 600, "log10_per_second": {"r²SCAN+rVV10": 2.5, "CCSD(T) on a cluster": 1.0, "HSE06-D3(BJ)": 1.7, "rev-vdW-DF2": 2.5, "RPBE": 0.9, "ωB97M-V on a cluster": 1.6}, "spread_in_decades": 1.5}]}, {"of": "Backwards from the path's end over the saddle.", "rates": [{"celsius": 25, "log10_per_second": {"r²SCAN+rVV10": -6.9, "CCSD(T) on a cluster": -10.1, "HSE06-D3(BJ)": -8.0, "rev-vdW-DF2": -6.9, "RPBE": -11.6, "ωB97M-V on a cluster": -8.9}, "spread_in_decades": 3.2}, {"celsius": 250, "log10_per_second": {"r²SCAN+rVV10": 1.0, "CCSD(T) on a cluster": -0.8, "HSE06-D3(BJ)": 0.4, "rev-vdW-DF2": 1.0, "RPBE": -1.6, "ωB97M-V on a cluster": -0.1}, "spread_in_decades": 1.8}, {"celsius": 600, "log10_per_second": {"r²SCAN+rVV10": 5.2, "CCSD(T) on a cluster": 4.1, "HSE06-D3(BJ)": 4.8, "rev-vdW-DF2": 5.2, "RPBE": 3.6, "ωB97M-V on a cluster": 4.5}, "spread_in_decades": 1.1}]}]}, "states": {"about": "All of these are r²SCAN+rVV10's, unless a key names another method. An atom's number is its place in the cell, and a bonded neighbour is any atom within about 1.3 times the sum of the covalent radii, which at a saddle can be a mere contact. Energies count from the surface before the step, with any arriving gas far away. An imaginary wavenumber is from DFT's curvature along a direction that the optimiser's model gave, so its size is roughly a lower limit. Stiff vibrations are the harmonic ones above 1300 cm⁻¹, of the atoms around the reacting bonds alone. A slab's gap and edges are those of the whole thin slab at its k-points, surface states and underside included, so they aren't the material's own. Where a molecule has no bound empty level, its LUMO is a state of its box. The dipole is the whole cell's, and is positive where its positive end is on top. Bader's charges are from VASP's smooth valence density, in basins that critic2 found, and in tests lay up to 0.23 e from those of our DFT code (about 6% of Si's, and 10% of H's). ", "in_order": [{"state": "the surface before the step", "is": "a minimum", "lengths_Å": {"Si81–O57": 1.62}, "stiff_vibrations_per_cm": [3494, 3522], "bonded_neighbours_Å": {"O57": "Si53 1.62, Si81 1.62", "Si81": "F113 1.60, O57 1.62, N78 1.70, N85 1.70"}, "bader_charges_e": {"O57": -1.63, "Si81": 3.19}, "gap_eV": {"r²SCAN+rVV10": 5.85, "HSE06-D3(BJ)": 6.77}, "band_edges_from_the_vacuum_eV": {"r²SCAN+rVV10": {"highest_filled": -7.32, "lowest_empty": -1.47}, "HSE06-D3(BJ)": {"highest_filled": -8.09, "lowest_empty": -1.32}}, "dipole_e_Å": 0.04, "angles_deg": {"Si81–O57–Si53": 135}}, {"state": "the arriving gas", "is": "a molecule of HF", "lengths_Å": {"F114–H115": 0.92}, "stiff_vibrations_per_cm": [4055], "bonded_neighbours_Å": {"F114": "H115 0.92", "H115": "F114 0.92"}, "bader_charges_e": {"F114": -0.77, "H115": 0.77}, "homo_lumo_gap_eV": {"r²SCAN+rVV10": 9.72, "HSE06-D3(BJ)": 10.73}}, {"state": "the path's start", "is": "a minimum", "energy_eV": -0.69, "lengths_Å": {"Si81–F114": 4.28, "O57–H115": 3.97, "F114–H115": 0.95, "Si81–O57": 1.63}, "stiff_vibrations_per_cm": [3386, 3498, 3521], "bonded_neighbours_Å": {"O57": "Si53 1.62, Si81 1.63", "Si81": "F113 1.59, O57 1.63, N78 1.69, N85 1.70", "F114": "H115 0.95", "H115": "F114 0.95"}, "bader_charges_e": {"O57": -1.63, "Si81": 3.19, "F114": -0.79, "H115": 0.76, "sum over the atoms from the gas": -0.03}, "gap_eV": {"r²SCAN+rVV10": 5.84, "HSE06-D3(BJ)": 6.78}, "dipole_e_Å": -0.12}, {"state": "the saddle", "is": "a saddle", "energy_eV": 0.99, "lengths_Å": {"Si81–F114": 1.99, "O57–H115": 1.13, "F114–H115": 1.24, "Si81–O57": 1.79}, "angles_deg": {"H115–F114–Si81": 73, "O57–Si81–F114": 70, "F114–H115–O57": 133, "Si81–O57–H115": 84}, "imaginary_wavenumber_per_cm": 501, "stiff_vibrations_per_cm": [1969, 3457, 3506], "bonded_neighbours_Å": {"O57": "H115 1.13, Si53 1.67, Si81 1.79", "Si81": "F113 1.60, F114 1.99, N78 1.71, N85 1.72, O57 1.79", "F114": "H115 1.24, Si81 1.99", "H115": "O57 1.13, F114 1.24"}, "bader_charges_e": {"O57": -1.57, "Si81": 3.19, "F114": -0.8, "H115": 0.69, "sum over the atoms from the gas": -0.11}, "gap_eV": {"r²SCAN+rVV10": 5.7, "HSE06-D3(BJ)": 6.62}, "dipole_e_Å": -0.1}, {"state": "the path's end", "is": "a minimum", "energy_eV": -0.17, "lengths_Å": {"Si81–F114": 1.59, "O57–H115": 0.97, "F114–H115": 2.81, "Si81–O57": 2.93}, "stiff_vibrations_per_cm": [1308, 3450, 3502, 3753], "bonded_neighbours_Å": {"O57": "H115 0.97, Si53 1.63", "Si81": "F114 1.59, F113 1.59, N78 1.69, N85 1.69", "F114": "Si81 1.59", "H115": "O57 0.97"}, "bader_charges_e": {"O57": -1.48, "Si81": 3.2, "F114": -0.85, "H115": 0.68, "sum over the atoms from the gas": -0.17}, "gap_eV": {"r²SCAN+rVV10": 5.81, "HSE06-D3(BJ)": 6.76}, "dipole_e_Å": -0.09}]}, "structures": {"about": "Positions in Å of the reacting groups and the atoms that hold them, with the vacuum along +z. The minima and saddles are r²SCAN+rVV10's. The slab is periodic in its plane, so two bonded atoms may be printed a cell apart.", "the path's start": "Si53 6.26 9.93 11.29; O57 5.20 11.10 11.65; N78 3.79 13.24 12.48; Si81 5.13 12.25 12.80; N85 6.53 13.20 12.97; F113 4.98 11.48 14.19; F114 3.06 9.31 15.12; H115 3.79 8.91 14.65", "the saddle": "Si53 6.40 9.85 11.34; O57 5.29 10.97 11.88; N78 3.89 13.33 12.49; Si81 5.10 12.29 13.08; N85 6.58 13.14 12.94; F113 5.29 11.96 14.63; F114 3.66 10.93 13.33; H115 4.36 10.56 12.37", "the path's end": "Si53 6.22 9.87 11.25; O57 5.01 10.92 11.47; N78 3.75 13.58 12.52; Si81 4.93 12.98 13.56; N85 6.52 13.07 12.99; F113 4.81 13.87 14.88; F114 4.57 11.53 14.10; H115 4.13 10.51 11.51"}, "run_times": ["relaxations with the learned potential PET-MAD and D3(BJ) (113 atoms): 74 s on 8 vCPUs (Intel Xeon).", "search for the lowest product with the learned potential PET-MAD and D3(BJ) (115 atoms): 485 s on 16 vCPUs (AMD EPYC).", "search for the step's paths with the learned potential PET-MAD and D3(BJ) (115 atoms): 2,942 s on 16 vCPUs (AMD EPYC).", "starts for a second search with the learned potential PET-MAD and D3(BJ) (115 atoms): 277 s on 8 vCPUs (AMD EPYC).", "searches for saddles and their ends with a learned potential, and not DFT (115 atoms): 38 s on one shared H100.", "single points on a second search's paths with the learned potential PET-MAD and D3(BJ) (115 atoms): 60 s on 4 vCPUs (AMD EPYC).", "first guesses at the step's saddles with the learned potential PET-MAD and D3(BJ) (115 atoms): 202 s on 16 vCPUs (Intel Xeon).", "relaxations with a learned potential, and not DFT (115 atoms): 56 s on one shared H100.", "checks of the proposed structures with the learned potential PET-MAD and D3(BJ) (115 atoms): 32 s on 8 vCPUs (AMD EPYC).", "single points of a molecule or a capped cluster in HSE06-D3(BJ), ωB97M-V, r²SCAN+rVV10, in a triple-zeta basis, in PySCF, 5 runs (2 to 15 atoms): 10 to 78 s each on 8 vCPUs (AMD EPYC).", "CCSD(T) of a molecule or a capped cluster in a triple-zeta basis, with MP2 in a quadruple-zeta one, in PySCF, 2 runs (2 to 13 atoms): 10 to 129 s each on 8 vCPUs (AMD EPYC).", "CCSD(T) of a molecule or a capped cluster in a triple-zeta basis, with MP2 in a quadruple-zeta one, in PySCF, 3 runs (15 atoms): 199 to 215 s each on 16 vCPUs (AMD EPYC)."]}